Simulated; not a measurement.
{"formula": "CeRuH6", "space_group": "R-3m", "property": "refractive index and optical absorption", "method": {"name": "r²SCAN by independent particles, moved to HSE06's gap, without excitons, local fields, phonons or spin–orbit coupling", "program": "dft", "known_error": "In our tests on 54 crystals with direct gaps over 1.2 eV, it missed the refractive index measured below the gap by 3% on average, while Abbe numbers were about a quarter too high, and absorption near the edge was often only half the measured."}, "notes": ["r²SCAN misplaces the f levels of Ce, so the transitions from or to them are unreliable.", "The onsets share the error of HSE06's gap. In our three tests on gaps that end in an empty f level, HSE06 without spin–orbit coupling lay 0 to 1.1 eV above the measured optical gap.", "Coordinates of k are in the reciprocal axes of the conventional cell.", "The remaining notes are on the crystal's structure and ground state.", "r²SCAN leaves the 4f electron of trivalent Ce at the Fermi level, which can make an insulator a metal. A partly filled 4f shell has several states in r²SCAN, and a calculation can end in one that is up to 0.1 eV per atom above the lowest."], "caution": "Some of these results are doubtful; see the notes after them.", "values": {"refractive_index_at_long_wavelengths": 3.5, "electronic_permittivity": 12.3, "refractive_index_at_589_nm": 3.69, "refractive_index_at_589_nm_by_polarisation": {"across c": 3.57, "along c": 3.91}, "birefringence_at_long_wavelengths": 0.074, "birefringence_at_589_nm": 0.343, "abbe_number": null, "onset_of_direct_absorption_at_1_per_μm_eV": 1.62, "onset_above_band_gap_eV": 0.0, "onset_of_direct_absorption_at_10_per_μm_eV": 1.71, "direct_absorption_at_589_nm_per_μm": 33, "efficiency_of_an_ideal_solar_cell_0.5_μm_thick_by_direct_absorption_percent": 30.1}, "structure": {"cell": {"a": 4.467, "c": 11.344}, "sites": [["Ce", "3a", 0, 0, 0], ["Ru", "3b", 0, 0, 0.5], ["H", "18h", 0.1524, 0.8476, 0.2475]], "relaxed_in": "r²SCAN", "starting_structure": "a calculated one from the Alexandria database"}, "ground_state": {"method": "r²SCAN", "program": "dft", "energy_above_hull_meV_per_atom": 88, "magnetic_order": "none"}, "notes_on_the_results": {"notes": ["Every transition is moved up by 0.73 eV, which makes the least direct gap 1.62 eV, as in HSE06. That is also its band gap.", "The transition across r²SCAN's least direct gap, at a point near k = (0, 0.27, 0.92), is weak: its Kane energy 2|p|²/m is 0.03 eV, as a mean over polarisations (0.00 across c and 0.09 along c). No transition at that point up to 3.0 eV higher has a mean Kane energy of 1 eV. But absorption is strong just above that gap, so the transition across the least direct gap doesn't describe the edge.", "The polarisations' onsets lie close together: their spread, from where one reaches 1 per μm to where all do, is 0.04 eV.", "Up to 9 eV, the mean ε₂, smoothed by 0.1 eV, has peaks of 15 at 1.9 eV, 16 at 2.5 eV, 8.6 at 5.8 eV and 8.3 at 7.7 eV.", "Light of 589 nm lies above the direct gap, so the index there is the real part of a complex one, which we haven't tested and which can change fast with the wavelength. The mean index doesn't rise from 656 nm to 486, where it is 4.65 and 3.55, so it has no Abbe number.", "Sunlight (AM1.5G) offers 24.7 mA/cm² above the band gap of 1.62 eV, of which a film 500 nm thick on a mirror, with no reflection at its front, absorbs 24.7. With only the radiative loss of a perfect absorber with that gap, a film's efficiency would be 30.1%.", "Spin–orbit coupling, which is left out, narrows the band gap by 0.06 eV, and may move the onsets by as much.", "The remaining notes are on the crystal's structure and ground state.", "At its size, the gap in r²SCAN is typically 20 to 40% too narrow, by our tests, and can be under half the real one."]}, "run_times": {"this_property": ["HSE06 single point with band energies (8 atoms, 6×6×6 k-mesh, bands at 3 k-points): 32 s on 16 vCPUs (Intel Xeon).", "r²SCAN single point with independent-particle optics (8 atoms, 8×8×8 k-mesh, 53 bands, k·p interpolation between the k-points): 37 s on 4 vCPUs (Intel Xeon).", "r²SCAN single point with independent-particle optics (8 atoms, 8×8×8 k-mesh, 1 k-point for the optics, 28 empty bands): 6 s on 4 vCPUs (AMD EPYC).", "Together these used 11 vCPU-minutes."]}}